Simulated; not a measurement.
{"formula": "C11H17N5O", "space_group": "P-1", "property": "refractive index and optical absorption", "method": {"name": "r²SCAN+rVV10 by independent particles, moved to HSE06's gap, without excitons, local fields, phonons or spin–orbit coupling", "program": "dft", "known_error": "In our tests on three crystals of molecules or rare-gas atoms the refractive index was 6 to 9% too high, partly because their relaxed cells are denser than the measured ones."}, "notes": ["Local fields, which are strong in a molecule or a molecular ion, would lower the index most along its bonds, and can halve the birefringence, though they hardly changed a carbonate's.", "The onsets rest on HSE06's gap, which is too narrow in such crystals, and leave out excitons, which lower a real edge and so take back much of that error, or reverse it. In our two tests, that gap lay 0.3 and 0.4 eV above the measured edge of absorption.", "Coordinates of k are in the reciprocal axes of the conventional cell.", "The remaining notes are on the crystal's structure and ground state.", "In a crystal of molecules, the gap in r²SCAN+rVV10 was typically 35 to 45% narrower than by G₀W₀ in our tests."], "structure": {"cell": {"a": 6.45, "b": 9.136, "c": 10.406, "alpha": 65.62, "beta": 81.66, "gamma": 89.25}, "sites": [["C", "2i", 0.0016, 0.3465, 0.2216], ["C", "2i", 0.0848, 0.1987, 0.2017], ["C", "2i", 0.1472, 0.4016, 0.2981], ["C", "2i", 0.1602, 0.9938, 0.836], ["C", "2i", 0.1881, 0.1316, 0.6915], ["C", "2i", 0.2872, 0.284, 0.692], ["C", "2i", 0.3079, 0.2314, 0.1202], ["C", "2i", 0.3728, 0.4322, 0.2208], ["C", "2i", 0.4527, 0.2866, 0.1965], ["C", "2i", 0.4598, 0.8441, 0.4139], ["C", "2i", 0.4766, 0.7338, 0.3383], ["H", "2i", 0.0069, 0.5567, 0.8833], ["H", "2i", 0.0387, 0.1532, 0.6503], ["H", "2i", 0.0818, 0.0976, 0.3061], ["H", "2i", 0.0897, 0.5113, 0.3061], ["H", "2i", 0.1561, 0.6819, 0.717], ["H", "2i", 0.1412, 0.3089, 0.4071], ["H", "2i", 0.2364, 0.2948, 0.7918], ["H", "2i", 0.2375, 0.3883, 0.605], ["H", "2i", 0.3041, 0.3258, 0.0131], ["H", "2i", 0.3221, 0.0103, 0.5563], ["H", "2i", 0.3628, 0.1244, 0.1062], ["H", "2i", 0.3793, 0.5365, 0.1181], ["H", "2i", 0.3865, 0.621, 0.4054], ["H", "2i", 0.3905, 0.685, 0.8662], ["H", "2i", 0.4065, 0.7894, 0.2404], ["H", "2i", 0.4666, 0.1878, 0.2995], ["H", "2i", 0.4763, 0.4634, 0.2813], ["O", "2i", 0.2961, 0.8747, 0.4742], ["N", "2i", 0.0509, 0.8541, 0.8745], ["N", "2i", 0.0742, 0.7581, 0.0092], ["N", "2i", 0.1947, 0.8379, 0.0496], ["N", "2i", 0.2516, 0.9848, 0.9446], ["N", "2i", 0.347, 0.0949, 0.595]], "relaxed_in": "r²SCAN+rVV10", "starting_structure": "a measured one from the Crystallography Open Database"}, "values": {"refractive_index_at_long_wavelengths": 1.64, "electronic_permittivity": 2.7, "refractive_index_at_589_nm": 1.66, "refractive_index_at_589_nm_by_polarisation": {"at 41° from b": 1.6, "nearly perpendicular to the ab plane": 1.66, "at 40° from a": 1.71}, "birefringence_at_long_wavelengths": 0.098, "birefringence_at_589_nm": 0.104, "abbe_number": 56, "onset_of_direct_absorption_at_1_per_μm_eV": 6.4, "onset_above_band_gap_eV": 0.15, "onset_of_direct_absorption_at_10_per_μm_eV": 6.64, "direct_absorption_at_589_nm_per_μm": 0, "efficiency_of_an_ideal_solar_cell_0.5_μm_thick_by_direct_absorption_percent": 0.0}, "ground_state": {"method": "r²SCAN+rVV10", "program": "dft", "energy_above_hull_meV_per_atom": 177, "magnetic_order": "none"}, "notes_on_the_results": {"notes": ["Every transition is moved up by 1.35 eV, which makes the least direct gap 6.27 eV, as in HSE06. The band gap in HSE06 is 6.25 eV, and without phonons nothing is absorbed between the two.", "The transition across r²SCAN+rVV10's least direct gap, at the zone-boundary point k = (0.5, 0, 0), is forbidden or nearly so: its Kane energy 2|p|²/m is under 0.01 eV. The first transition at that point whose mean Kane energy is 1 eV or more lies 0.96 eV higher.", "Some polarisation reaches 1 per μm at 6.35 eV, and at 6.63 eV all of them do, a spread of 0.28 eV. The first polarisation lies at 20° from a and the last at 51° from a, 60° apart.", "Up to 13 eV, the mean ε₂, smoothed by 0.1 eV, has peaks of 2.1 at 7.3 eV and 2.1 at 8.0 eV."]}, "run_times": {"this_property": ["HSE06 single point with band energies (68 atoms, 12 k-points, bands at 6 k-points): 25 s on 16 vCPUs (AMD EPYC).", "r²SCAN+rVV10 single point with independent-particle optics (68 atoms, 45 k-points, 239 bands, k·p interpolation between the k-points): 41 s on 16 vCPUs (AMD EPYC).", "r²SCAN+rVV10 single point with independent-particle optics (68 atoms, 45 k-points, 1 k-point for the optics, 103 empty bands): 45 s on 16 vCPUs (Intel Xeon).", "Together these used 30 vCPU-minutes."]}}